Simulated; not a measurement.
{"formula": "HfSnO4", "space_group": "Cmmm", "property": "phonon spectrum", "method": {"name": "harmonic phonons by finite displacements in r²SCAN", "program": "The DFT code for the forces and phonopy 4.13 for the dynamical matrices, with our own scripts for the force constants, their interpolation and the sums", "known_error": "In our tests of r²SCAN on insulators without moments, the highest optical frequency at Γ, without any longitudinal shift, was typically 1.3% from the measured one (91 crystals) and the entropy at 298 K 1.2% (62), with nine in ten within about 6 and 4%, but one soft polar mode was 30% too low. Those tests had phonopy's usual interpolation, and not this one, which hasn't been tested against measurement. It's least sure for the softest sound waves, which it can make too stiff or too soft, and so for the displacements, above all in layers, chains or molecules."}, "notes": ["The force constants are from frozen waves at 8 distinct wavevectors, on a superlattice that is at least 11 Å across.", "The LO–TO splitting is from Born charges and ε∞ found by perturbation theory with r²SCAN.", "The sums over the modes are given whether or not the crystal survives to each temperature, and leave out anharmonicity and thermal expansion.", "An instability between the calculated wavevectors could be missed, as could a weak one to a uniform strain.", "The Debye temperature is that of a Debye spectrum with the same mean frequency, and can lie far from the usual one, which rests on the sound waves.", "Wavevectors q are in the reciprocal axes of the conventional cell.", "The values leave out spin–orbit coupling.", "The remaining notes are on the crystal's structure and ground state.", "The gap in r²SCAN is typically 20 to 30% too narrow, by our tests."], "structure": {"cell": {"a": 6.779, "b": 6.831, "c": 3.201}, "sites": [["Hf", "2a", 0, 0, 0], ["Sn", "2c", 0.5, 0, 0.5], ["O", "4h", 0.1957, 0, 0.5], ["O", "4i", 0, 0.3062, 0]], "relaxed_in": "r²SCAN", "starting_structure": "a calculated one, made by putting other elements into a structure from the Materials Project or the Crystallography Open Database and relaxing it with the learned potential PET-OMat"}, "values": {"has_imaginary_modes": false, "highest_frequency_cm-1": 780, "optical_frequencies_at_gamma_cm-1": [121, 128, 220, 228, 256, 283, 348, 392, 430, 492, 497, 518, 552, 624, 778], "frequencies_at_zone_boundary_cm-1": {"q = (1, 0, 0)": [65, 66, 85, 112, 207, 209, 259, 286, 349, 356, 378, 433, 474, 497, 516, 562, 753, 763], "q = (1, 0, 1/2)": [66, 112, 153, 210, 228, 247, 256, 257, 272, 305, 467, 470, 481, 540, 542, 585, 669, 733], "q = (1/2, 1/2, 0)": [82, 115, 136, 161, 165, 196, 214, 266, 351, 356, 380, 435, 465, 512, 531, 611, 747, 774], "q = (1/2, 1/2, 1/2)": [86, 118, 125, 159, 251, 252, 286, 286, 291, 308, 440, 486, 516, 517, 632, 640, 651, 671], "q = (0, 0, 1/2)": [90, 139, 142, 194, 249, 268, 279, 290, 294, 301, 431, 481, 519, 535, 589, 620, 656, 710]}, "dispersion_cm-1": {"(ζ, 0, 0)": {"ζ = 0": [0, 0, 0, 121, 128, 228, 241, 256, 348, 365, 392, 430, 492, 497, 518, 624, 740, 778], "ζ = 1/4*": [29, 43, 87, 118, 144, 225, 232, 259, 356, 362, 388, 430, 473, 510, 519, 609, 743, 780], "ζ = 1/2*": [52, 74, 111, 154, 176, 183, 241, 267, 355, 374, 375, 431, 454, 515, 520, 582, 750, 778], "ζ = 3/4*": [64, 84, 110, 111, 200, 201, 253, 279, 350, 361, 382, 432, 458, 508, 518, 565, 753, 768], "ζ = 1": [65, 66, 85, 112, 207, 209, 259, 286, 349, 356, 378, 433, 474, 497, 516, 562, 753, 763]}, "(0, ζ, 0)": {"ζ = 0": [0, 0, 0, 121, 128, 220, 249, 283, 343, 348, 392, 430, 492, 497, 552, 624, 734, 778], "ζ = 1/4*": [29, 44, 86, 122, 144, 224, 233, 285, 345, 348, 389, 434, 491, 494, 553, 616, 741, 776], "ζ = 1/2*": [50, 71, 120, 145, 177, 194, 235, 285, 351, 356, 378, 436, 489, 492, 556, 589, 751, 770], "ζ = 3/4*": [62, 82, 111, 114, 199, 201, 251, 283, 356, 361, 372, 432, 481, 495, 543, 560, 756, 763], "ζ = 1": [65, 66, 85, 112, 207, 209, 259, 286, 349, 356, 378, 433, 474, 497, 516, 562, 753, 763]}, "(0, 0, ζ)": {"ζ = 0": [0, 0, 0, 127, 128, 220, 228, 256, 283, 392, 430, 487, 492, 518, 552, 624, 673, 778], "ζ = 1/8*": [46, 47, 96, 144, 160, 216, 230, 251, 281, 386, 446, 480, 498, 515, 557, 624, 668, 771], "ζ = 1/4*": [78, 82, 176, 184, 208, 212, 225, 261, 275, 365, 458, 479, 506, 516, 568, 626, 658, 752], "ζ = 3/8*": [89, 109, 178, 199, 230, 233, 270, 280, 283, 330, 439, 488, 511, 530, 582, 624, 653, 725], "ζ = 1/2": [90, 139, 142, 194, 249, 268, 279, 290, 294, 301, 431, 481, 519, 535, 589, 620, 656, 710]}}, "density_of_states": {"bin_width_cm-1": 40, "percent_of_modes": [0, 3, 9, 6, 7, 7, 11, 7, 4, 2, 3, 8, 10, 4, 4, 4, 2, 3, 5, 1]}, "mean_frequency_cm-1": 366, "mean_frequency_by_element_cm-1": {"Hf": 159, "Sn": 214, "O": 456}, "debye_temperature_of_the_mean_frequency_K": 703, "widest_gap_cm-1": 0, "zero_point_energy_meV_per_atom": 68.1, "vibrational_free_energy_meV_per_atom": {"50 K": 68, "100 K": 67, "200 K": 58, "298 K": 42, "600 K": -42, "1000 K": -209}, "vibrational_entropy_J_per_K_mol_atoms": {"50 K": 1.1, "100 K": 4.5, "200 K": 12.1, "298 K": 18.9, "600 K": 33.7, "1000 K": 45.8}, "isochoric_heat_capacity_J_per_K_mol_atoms": {"50 K": 2.6, "100 K": 7.5, "200 K": 14.8, "298 K": 18.8, "600 K": 23.0, "1000 K": 24.2}, "isochoric_specific_heat_at_298_K_J_per_g_K": 0.313, "mean_on_site_force_constant_N_per_m": {"Hf": 361, "Sn": 404, "O": 224}, "rms_displacement_along_one_axis_at_298_K_Å": {"Hf": 0.058, "Sn": 0.054, "O": 0.073}, "rms_displacement_along_one_axis_at_0_K_Å": {"Hf": 0.028, "Sn": 0.029, "O": 0.053}, "rms_displacement_by_axis_at_298_K_Å": {"Hf": {"a": 0.066, "b": 0.056, "c": 0.049}, "Sn": {"a": 0.054, "b": 0.06, "c": 0.048}, "O": {"a": 0.078, "b": 0.076, "c": 0.064}}}, "ground_state": {"method": "r²SCAN", "program": "dft", "energy_above_hull_meV_per_atom": 26, "magnetic_order": "none"}, "notes_on_the_results": {"notes": ["For the interpolation, each force constant, apart from the dipoles' part, which is summed by Ewald's method, is shared among its pair's periodic images, with weights that fall as the seventh power of their distance, and the shares are then adjusted to meet Born and Huang's conditions of rotational invariance and zero stress. That leaves the modes at the superlattice's own wavevectors as they were calculated.", "The optical frequencies at Γ are without the shift of the longitudinal modes, which takes none above the highest.", "The zone's boundary is listed only where a wave doubles the cell. The softest mode there has 55% of its kinetic energy on Hf and 37% on Sn, and moves the atoms mostly along a.", "The spectrum has no gap wider than 6 cm⁻¹.", "The dispersion's lines are in the reciprocal axes of the conventional cell, and run from Γ up to the wave that doubles the primitive cell. A point with * is interpolated, which is least sure for the lowest branches, and can make a real mode imaginary, or an imaginary one real. At ζ = 0 the longitudinal modes have their shift for that direction."]}, "run_times": {"this_property": ["r²SCAN single point, 32 runs: from 12 s (6 atoms, 256 k-points) to 31 s (12 atoms, 128 k-points) on 4 vCPUs (AMD EPYC), summing to 12 min.", "r²SCAN single point, 12 runs (24 atoms, 64 k-points): 15 to 23 s each on 16 vCPUs (AMD EPYC), summing to 3.6 min.", "r²SCAN DFPT permittivity and Born charges with their ground state (6 atoms, 128 k-points, further k-points of its own for the field's response): 17 s on 4 vCPUs (Intel Xeon Platinum 8488C).", "phonopy, phonon spectrum and thermal properties from given force constants (6 atoms): 2 s on 4 vCPUs (AMD EPYC).", "phonopy, phonon spectrum and thermal properties from given force constants (6 atoms): 6 s on 1 vCPU (Intel Xeon).", "phonopy, phonon density of states from given force constants (6 atoms): 2 s on 1 vCPU (Intel Xeon).", "phonopy, phonon dispersion from given force constants (6 atoms): 1 s on 1 vCPU (Intel Xeon).", "Together these used 1.8 vCPU-hours."]}}